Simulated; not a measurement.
{"material": "amorphous SiO₂/largely crystalline HfO₂ with an oxide layer of 75% Ti and 25% Hg", "family": "dipole layers between amorphous silica and largely crystalline hafnia", "design": {"dopant": "Ti", "codopant": "Hg", "share": 25}, "added_cations_1e14_per_cm2": {"Hg": 1.81, "Ti": 5.44}, "method": "Learned potentials made this structure. NEP89 quenched the two films, and PET-MAD relaxed them, and then, with every mass set to 25 u, melted the middle of the stack at 5000 K, held it at 3200 K for 4.5 ps, cooled it to 1400 K in 9 ps and then to 100 K, and relaxed it. r²SCAN at 500 eV (PAW, Γ point, dipole correction) then relaxed it for up to 12 steps, towards 0.12 eV/Å. Atoms tagged 0 stayed where the potentials put them, and those tagged 2 moved as one body. The undoped stacks' and crystalline oxides' values were calculated beforehand in the DFT code, with the same PAW files. A threshold shift is the vacuum step of a blank, which is the same stack with a layer of HfO₂, less this stack's.", "check_against_measurements": "This method missed its check: for six elements, differences between mean shifts were 0.32 V off, where 0.25 was allowed and predicting no change gives 0.44. That supports a large change's direction, and not its size. The other quantities are unchecked. No measured shift was compared for Hg. Measured with Ti alone, in other stacks: about +0.25 V for 1 nm of its oxide (Maeng et al., Applied Physics Letters 96, 082905, 2010).", "limits": "There is no silicon channel, gate metal or fixed charge, and the layer was put at the interface by hand. The potentials have no explicit long-range electrostatics. PET-MAD's energies favour large dipoles more than r²SCAN's do, so it probably exaggerates differences between layers. The slab's free faces can set its gap. The melt's height is fixed by an assumed volume for each oxide, which the added thickness mostly repeats.", "note": "This is one small glass. Its step scatters from glass to glass by 0.6 to 1.2 V, depending on the layer, so only the mean of many is a prediction. A state's shares are as the DFT code divides it among the atoms, and another division would give other shares.", "zero_of_the_shifts": "The blank only adds HfO₂ to HfO₂, which should shift nothing, yet its vacuum step lies 0.26 ± 0.05 V from that of the stack with no layer, for an unknown cause. So the zero of these shifts is unsure by about that much, and those from the blank were mostly more negative than the measured ones.", "threshold_shift_of_all_cells_V": {"mean": -0.39, "standard_error": 0.068, "cells": 112, "mean_from_the_stack_with_no_layer": -0.12}, "r2SCAN": {"vacuum_step_hafnia_less_silica_eV": -1.724, "slab_gap_eV": 3.389, "highest_filled_state_shares": {"Si": 0.0, "O": 0.94, "Hf": 0.04, "Ti": 0.01, "Hg": 0.01}, "lowest_empty_state_shares": {"Si": 0.0, "O": 0.2, "Hf": 0.03, "Ti": 0.77, "Hg": 0.01}, "threshold_shift_V": -0.128, "largest_force_left_eV_per_angstrom": 0.92, "dopants": {"Hg": {"effective_coordination_number": 2.46, "oxygen_bond_angstrom": 2.096, "share_of_its_oxygens_on_Si": 0.17, "share_of_its_oxygens_on_Hf": 0.67}, "Ti": {"effective_coordination_number": 4.73, "oxygen_bond_angstrom": 1.892, "share_of_its_oxygens_on_Si": 0.13, "share_of_its_oxygens_on_Hf": 0.74}}, "Si_O_Si_bridges": 44, "oxygens_on_one_Si": 8, "O_O_bonds": 0}, "structure_from_the_learned_potentials": {"cell_angstrom": [10.5, 10.5, 29.0], "elements": "Si Si Si O O O O O Si O O O O O O O O O Si O Si O O O Si O O O O O Si O Si O O Si Si O Si Si Si O O O Si O O O Si O O Si O Si Si O O O O O O O O Si O O O Si Si O Si Si Hf O O Hf Hf O Hf O O O O O O Hf O Hf O Hf Hf O O Hf Hf O O O O Hf O O Hf O O O O Hf Hf Hf O Hf O O O O O Hf O O O O O Hf O Hf Hf O Hf O O O Hf O Hf O O O O O Hf O O O Ti O Hg Ti O O Ti O O Ti O O Hg Ti Ti O O O O O O O", "tags": "1010001100100101101101001010101101011000111101100110110100011001010110001221222122211212222212121222111211211122111121211121212211112222212111211111111111111111111111", "positions_angstrom": [[6.353, 10.321, 12.824], [5.356, 6.507, 5.876], [5.483, 1.656, 9.287], [4.18, 5.397, 5.715], [1.628, 4.806, 5.643], [1.114, 8.47, 7.81], [10.1, 6.41, 16.832], [4.588, 2.203, 10.602], [8.049, 5.33, 6.088], [6.78, 2.412, 8.54], [6.514, 3.622, 19.723], [6.089, 2.103, 6.024], [2.906, 4.525, 7.939], [7.387, 2.835, 11.017], [0.042, 10.028, 6.011], [0.679, 3.185, 9.905], [6.179, 5.214, 11.809], [6.75, 5.894, 5.282], [2.953, 5.578, 9.141], [0.439, 4.854, 11.985], [1.043, 8.726, 6.218], [6.7, 10.113, 14.368], [2.514, 9.02, 5.658], [9.442, 9.755, 8.344], [0.321, 1.671, 9.556], [4.476, 9.098, 7.562], [5.506, 8.076, 9.755], [7.927, 3.803, 6.596], [1.642, 10.048, 12.539], [8.487, 1.21, 6.793], [0.34, 4.674, 10.404], [4.952, 0.638, 12.692], [0.017, 8.71, 8.968], [3.585, 4.935, 12.69], [3.513, 2.834, 6.002], [4.452, 2.121, 12.309], [1.94, 9.969, 10.956], [0.571, 7.324, 5.557], [4.574, 1.642, 6.375], [4.758, 7.742, 8.396], [7.797, 1.276, 10.745], [1.567, 0.861, 10.225], [6.515, 0.548, 9.956], [6.577, 4.863, 15.87], [0.358, 5.767, 5.996], [9.325, 1.284, 10.154], [3.498, 9.484, 10.748], [5.62, 6.753, 7.458], [9.351, 6.058, 8.522], [1.538, 5.654, 9.89], [9.367, 5.002, 9.752], [4.083, 9.208, 5.981], [4.158, 5.138, 10.133], [4.767, 8.515, 11.126], [9.804, 0.37, 7.215], [9.58, 7.449, 9.28], [4.896, 7.964, 5.257], [0.142, 5.61, 7.617], [4.504, 1.344, 7.98], [7.704, 0.449, 12.136], [5.644, 3.054, 12.963], [0.369, 1.413, 7.92], [4.37, 0.25, 5.557], [6.907, 3.797, 12.233], [9.456, 5.36, 5.261], [6.596, 1.659, 16.32], [3.315, 7.041, 8.562], [4.595, 5.6, 11.626], [9.293, 3.243, 14.128], [8.207, 6.273, 7.408], [3.06, 4.377, 6.316], [7.349, 2.369, 7.004], [0.274, 10.093, 16.501], [9.926, 5.101, 23.687], [6.429, 7.908, 23.743], [8.154, 10.044, 19.654], [1.18, 9.059, 23.312], [9.928, 10.351, 23.688], [8.177, 3.808, 23.316], [3.036, 6.188, 20.08], [1.178, 7.589, 21.921], [1.176, 5.065, 21.729], [2.927, 5.101, 23.683], [8.635, 1.802, 14.379], [3.0, 3.582, 19.883], [2.928, 1.226, 22.213], [4.883, 8.457, 18.138], [8.18, 9.058, 23.316], [6.425, 2.658, 23.743], [6.427, 1.222, 22.218], [1.177, 3.809, 23.311], [8.175, 2.338, 21.93], [8.322, 3.522, 17.805], [2.929, 6.475, 22.213], [6.351, 2.036, 18.241], [4.686, 10.314, 21.73], [1.864, 5.773, 18.027], [2.929, 7.911, 23.738], [4.683, 5.066, 21.731], [4.678, 3.809, 23.313], [2.616, 7.487, 16.527], [8.006, 8.477, 18.215], [1.077, 9.816, 19.7], [8.178, 7.588, 21.927], [2.826, 8.755, 19.46], [4.794, 6.086, 18.138], [8.177, 5.062, 21.733], [1.293, 4.673, 19.616], [8.19, 4.742, 19.651], [1.769, 1.613, 14.812], [4.68, 7.59, 21.925], [9.926, 1.223, 22.216], [9.798, 8.821, 19.984], [9.936, 6.204, 19.856], [8.98, 9.778, 15.858], [6.42, 6.195, 20.123], [8.177, 10.313, 21.733], [1.799, 4.602, 13.399], [6.427, 5.099, 23.69], [9.943, 0.92, 20.07], [7.89, 6.089, 18.101], [2.442, 4.642, 15.451], [1.176, 10.314, 21.729], [10.011, 2.141, 18.334], [9.931, 7.911, 23.739], [4.608, 9.956, 19.622], [4.682, 9.059, 23.314], [1.176, 2.338, 21.922], [2.989, 2.085, 18.299], [2.92, 1.983, 16.269], [6.45, 0.885, 20.025], [0.101, 1.604, 16.218], [6.429, 6.473, 22.217], [4.678, 2.34, 21.924], [9.927, 6.474, 22.215], [6.428, 10.349, 23.692], [2.929, 10.352, 23.682], [8.306, 0.874, 18.118], [2.926, 2.661, 23.737], [1.611, 10.168, 15.109], [4.714, 4.704, 19.625], [2.915, 0.806, 20.06], [9.928, 2.661, 23.74], [4.685, 0.779, 18.163], [7.765, 0.61, 15.438], [9.39, 4.284, 15.363], [4.531, 4.568, 15.767], [9.601, 7.446, 18.428], [9.908, 3.644, 19.808], [3.011, 2.377, 13.096], [8.187, 4.935, 16.552], [1.138, 0.605, 18.181], [6.398, 8.84, 20.029], [3.263, 7.219, 18.334], [1.232, 3.213, 18.165], [4.2, 7.166, 11.815], [1.427, 8.244, 13.392], [6.383, 7.502, 18.725], [1.427, 6.18, 16.229], [5.958, 8.947, 12.098], [1.204, 6.417, 14.226], [8.266, 4.009, 13.093], [0.843, 8.943, 10.326], [4.678, 3.316, 18.025], [0.508, 8.611, 17.915], [0.432, 3.004, 13.83]]}, "structure_after_r2SCAN": {"cell_angstrom": [10.5, 10.5, 29.0], "elements": "Si Si Si O O O O O Si O O O O O O O O O Si O Si O O O Si O O O O O Si O Si O O Si Si O Si Si Si O O O Si O O O Si O O Si O Si Si O O O O O O O O Si O O O Si Si O Si Si Hf O O Hf Hf O Hf O O O O O O Hf O Hf O Hf Hf O O Hf Hf O O O O Hf O O Hf O O O O Hf Hf Hf O Hf O O O O O Hf O O O O O Hf O Hf Hf O Hf O O O Hf O Hf O O O O O Hf O O O Ti O Hg Ti O O Ti O O Ti O O Hg Ti Ti O O O O O O O", "tags": "1010001100100101101101001010101101011000111101100110110100011001010110001221222122211212222212121222111211211122111121211121212211112222212111211111111111111111111111", "positions_angstrom": [[6.438, 10.22, 12.836], [5.356, 6.507, 5.876], [5.508, 1.63, 9.281], [4.18, 5.397, 5.715], [1.628, 4.806, 5.643], [1.114, 8.47, 7.81], [10.872, 6.064, 17.006], [4.662, 2.156, 10.644], [8.049, 5.33, 6.088], [6.78, 2.412, 8.54], [7.112, 3.047, 19.989], [6.089, 2.103, 6.024], [2.906, 4.525, 7.939], [7.466, 2.764, 11.035], [0.042, 10.028, 6.011], [0.703, 3.153, 9.919], [6.28, 5.129, 11.778], [6.75, 5.894, 5.282], [2.998, 5.568, 9.139], [0.53, 4.776, 12.034], [1.043, 8.726, 6.218], [6.882, 9.94, 14.348], [2.514, 9.02, 5.658], [9.442, 9.755, 8.344], [0.351, 1.636, 9.57], [4.476, 9.098, 7.562], [5.515, 8.071, 9.751], [7.927, 3.803, 6.596], [1.619, 9.835, 12.586], [8.487, 1.21, 6.793], [0.39, 4.65, 10.436], [5.068, 0.59, 12.765], [0.017, 8.71, 8.968], [3.691, 4.738, 12.526], [3.513, 2.834, 6.002], [4.565, 2.063, 12.346], [1.928, 9.882, 11.007], [0.571, 7.324, 5.557], [4.574, 1.642, 6.375], [4.758, 7.742, 8.396], [7.837, 1.206, 10.73], [1.561, 0.803, 10.3], [6.545, 0.514, 9.928], [6.718, 4.177, 15.994], [0.358, 5.767, 5.996], [9.358, 1.225, 10.146], [3.503, 9.423, 10.809], [5.62, 6.753, 7.458], [9.351, 6.058, 8.522], [1.607, 5.617, 9.936], [9.425, 5.016, 9.779], [4.083, 9.208, 5.981], [4.289, 5.129, 10.028], [4.777, 8.446, 11.139], [9.804, 0.37, 7.215], [9.568, 7.455, 9.264], [4.896, 7.964, 5.257], [0.142, 5.61, 7.617], [4.504, 1.344, 7.98], [7.755, 0.359, 12.11], [5.769, 2.984, 13.015], [0.369, 1.413, 7.92], [4.37, 0.25, 5.557], [7.012, 3.733, 12.248], [9.456, 5.36, 5.261], [7.141, 1.193, 16.552], [3.315, 7.041, 8.562], [4.697, 5.509, 11.549], [9.438, 3.126, 14.109], [8.207, 6.273, 7.408], [3.06, 4.377, 6.316], [7.349, 2.369, 7.004], [0.679, 9.877, 16.556], [10.558, 4.474, 23.864], [7.061, 7.281, 23.919], [8.785, 9.414, 19.84], [1.811, 8.432, 23.488], [10.56, 9.724, 23.865], [8.808, 3.181, 23.493], [3.627, 5.588, 20.255], [1.81, 6.962, 22.098], [1.808, 4.437, 21.906], [3.558, 4.474, 23.859], [8.808, 1.683, 14.41], [3.59, 3.008, 20.076], [3.56, 0.598, 22.389], [5.527, 7.919, 18.279], [8.812, 8.431, 23.492], [7.056, 2.031, 23.92], [7.059, 0.595, 22.395], [1.809, 3.182, 23.488], [8.807, 1.71, 22.106], [8.762, 2.904, 18.039], [3.56, 5.848, 22.39], [6.979, 1.465, 18.517], [5.318, 9.687, 21.907], [2.564, 5.198, 18.113], [3.56, 7.284, 23.915], [5.315, 4.438, 21.908], [5.31, 3.182, 23.49], [3.307, 6.968, 16.69], [8.645, 7.891, 18.37], [1.699, 9.356, 19.776], [8.81, 6.961, 22.104], [3.402, 8.192, 19.534], [5.449, 5.543, 18.359], [8.809, 4.434, 21.909], [1.904, 4.202, 19.764], [8.759, 4.221, 19.793], [1.997, 1.701, 15.058], [5.312, 6.962, 22.101], [10.557, 0.596, 22.392], [10.481, 8.245, 20.14], [10.56, 5.652, 19.919], [9.428, 9.589, 15.751], [7.094, 5.622, 20.294], [8.809, 9.685, 21.91], [1.966, 4.417, 13.367], [7.059, 4.472, 23.867], [10.62, 0.35, 20.252], [8.373, 5.473, 18.12], [2.469, 4.04, 15.412], [1.808, 9.687, 21.906], [10.559, 1.674, 18.595], [10.563, 7.283, 23.916], [5.216, 9.36, 19.768], [5.313, 8.432, 23.49], [1.807, 1.711, 22.098], [3.551, 1.563, 18.546], [3.47, 1.767, 16.398], [7.059, 0.258, 20.217], [0.466, 1.424, 16.459], [7.061, 5.845, 22.393], [5.31, 1.712, 22.1], [10.559, 5.846, 22.391], [7.06, 9.722, 23.868], [3.561, 9.724, 23.858], [8.934, 0.297, 18.374], [3.558, 2.034, 23.914], [1.957, 10.218, 15.174], [5.308, 4.137, 19.818], [3.494, 0.215, 20.222], [10.56, 2.033, 23.917], [5.26, 0.234, 18.367], [8.111, 0.308, 15.363], [9.524, 4.109, 15.416], [4.819, 3.317, 15.873], [10.292, 6.995, 18.532], [10.461, 3.129, 20.018], [3.14, 2.291, 13.172], [8.291, 4.21, 16.712], [1.764, 0.215, 18.26], [7.019, 8.243, 20.181], [3.896, 6.658, 18.424], [1.808, 2.722, 18.404], [4.258, 7.059, 11.796], [1.721, 8.031, 13.455], [6.984, 6.906, 18.86], [2.025, 5.708, 16.32], [5.965, 8.872, 12.115], [1.734, 6.217, 14.352], [8.376, 3.911, 13.122], [0.855, 8.889, 10.316], [5.301, 2.74, 18.278], [0.988, 8.36, 17.949], [0.551, 2.84, 13.836]]}, "run_times": ["melt and quench of 2 cells with the learned potential PET-MAD, 64 runs (166 atoms): 3,304 to 5,383 s each on 4 vCPUs (AMD EPYC, Intel Xeon).", "r²SCAN relaxation, 123 runs (166 atoms): 114 to 1,283 s each on 16 vCPUs (AMD EPYC, Intel Xeon).", "HSE06 single point, 4 runs (166 atoms): 434 to 530 s each on 16 vCPUs (AMD EPYC)."]}